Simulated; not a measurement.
{"formula": "FeCo4Ir", "space_group": "P4/mmm", "property": "Bader charges", "method": {"name": "r²SCAN, with Bader's analysis of the density", "program": "our DFT code", "known_error": "In our tests on over 100 crystals, our DFT code's and VASP's mean charges of an element differed by 0.01 e in the median, and by about 0.3 e at most, in perchlorates, where our DFT code's match a calculation with all the electrons."}, "notes": ["Sites are numbered by element in the order of the structure's list, and are given only where an element's atoms differ by 0.05 e or more.", "A Bader charge is not an oxidation state: in a salt it's usually smaller, and in an alloy it also counts how the atoms share the space.", "Our own script averages the atoms' charges, and gives any maximum of the density on a bond between two like atoms of a non-metal or metalloid to those atoms.", "Electrons between the atoms, as in an electride, count as an atom's unless the density has a maximum there.", "The values leave out spin–orbit coupling.", "The remaining notes are on the crystal's structure and ground state.", "r²SCAN puts the magnetic metals Cr, Fe and Co too low in energy beside many of their compounds, so one that has been made can seem unstable, most of all where that element is among its competing phases.", "The magnetic orders were compared without spin–orbit coupling, which is strong on Ir, and can change which is lowest.", "r²SCAN can give a metal moments that are too large, or that the real one lacks, and can choose the wrong order."], "caution": "The crystal's structure or ground state is in some doubt; see the notes after the results.", "values": {"mean_charges_e": {"Fe": 0.26, "Co": 0.09, "Ir": -0.61}, "charges_of_unlike_sites_e": {"Co1": 0.26, "Co2": -0.09}, "mean_basin_volumes_Å3": {"Fe": 10.9, "Co": 10.9, "Ir": 16.6}}, "structure": {"cell": {"a": 2.84, "c": 8.798}, "sites": [["Fe", "1a", 0, 0, 0], ["Co", "2g", 0, 0, 0.3175], ["Co", "2h", 0.5, 0.5, 0.1607], ["Ir", "1d", 0.5, 0.5, 0.5]], "relaxed_in": "r²SCAN", "starting_structure": "a calculated one from the Alexandria database"}, "ground_state": {"method": "r²SCAN", "program": "our DFT code", "energy_above_hull_meV_per_atom": 23, "magnetic_order": "ferromagnetic"}, "notes_on_the_results": {"notes": ["The remaining notes are on the crystal's structure and ground state.", "The crystal's relaxation moved far from the starting structure.", "The crystal's relaxation began in space group Pmmm with 6 atoms in the primitive cell, and ended within 0.03 Å of the higher symmetry of space group P4/mmm."]}, "run_times": {"this_property": ["Our DFT code, r²SCAN single point with Bader charges (6 atoms, 1,152 k-points, spin-polarised): 45 s on 4 vCPUs (AMD EPYC)."]}}